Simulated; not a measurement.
{"material": "amorphous Mg₂Sc₂O₅ on 4H-SiC", "family": "amorphous insulators on GaN and silicon carbide", "design": {"channel": "4H-SiC", "host": "Mg", "guest": "Sc", "share": 0.5, "nitrogen": 0}, "what": "one cell of amorphous Mg₂Sc₂O₅", "formula": "Mg26Sc26O65", "method": "Quenched from the melt with the learned potential PET-MAD, which also gave the vibrations, and relaxed with its cell in r²SCAN (our DFT code). The gap with vibrations is from one snapshot, so its difference from the gap at rest is noisy. A gap is at Γ. It passes over one filled level for every 20 anions, and up to as many empty ones that are spread over fewer than ten atoms. The optical permittivity is from r²SCAN in VASP.", "check_against_measurements": {"summary": "Barriers for holes were compared with 18 photoemission values from three groups, mostly of simple oxides on GaN. A change of insulator within one group's values was 0.63 eV off, against 1.03 eV for predicting no change, but among the metal oxides alone it was hardly better than predicting no change. Barriers for electrons failed the same check (1.6 eV off, no better than no change), and oxynitrides, the interface's own dipole and the other properties are unchecked.", "properties": {"barrier for holes": {"bar": "missed, with an error in a change of 0.63 eV, where 0.5 was allowed and predicting no change gives 1.03", "least_change_taken_as_resolved": "0.65 eV"}}, "failed": {"barrier for electrons": "an error in a change of 1.63 eV, against a bar of 0.50 and 1.60 for predicting no change"}}, "known_limit": "Against 12 measured cases on GaN and SiC, ten of this method's conduction edges were within about 0.8 eV, as often high as low. MgO's was about 3 eV too low, and that of an oxide of Al and Ti 1.5 eV too high. So a change in the barrier for electrons between insulators was no better than predicting none.", "caveats": ["By our own rule, a cell is partly crystallised if its cations' strongest Bragg peak is over half a perfect crystal's. Glassy ones have 0.15 to 0.4 of it, and some lie between.", "The hybrid's gaps of these glasses can miss those of real films by about 2 eV either way. Silica's is 9.9 eV against a measured 8.9 (Afanas'ev and Stesmans, 2000), and MgO's barriers on GaN are 2.3 eV for holes and 0.1 for electrons, against a measured 1.2 and 2.8 (Supardan and colleagues, 2019)."], "quench_ps": 14.4, "partly_crystallised": false, "density_g_cm3": 3.377, "optical_permittivity_zz": 3.627, "gap_ev": {"r2scan": 4.048, "hse06": 5.037, "dielectric_dependent_pbe0": 6.009, "dielectric_dependent_pbe0_with_vibrations": 5.779}, "cations": {"Mg": {"anions_around": 4.846, "median_bond_angstrom": 2.04}, "Sc": {"anions_around": 5.808, "median_bond_angstrom": 2.102}}, "largest_force_left_ev_angstrom": 0.029, "structure_from_learned_potential": {"lattice_angstrom": [[11.176, 0.0, 0.0], [0.0, 11.176, 0.0], [0.0, 0.0, 11.176]], "sites_fractional": [["O", 0.4448, 0.5087, 0.6628], ["O", 0.5421, 0.8155, 0.2592], ["Sc", 0.3125, 0.6456, 0.6919], ["O", 0.4833, 0.9386, 0.8073], ["Mg", 0.9047, 0.6988, 0.2975], ["Mg", 0.0578, 0.4531, 0.8162], ["Mg", 0.0193, 0.7679, 0.8736], ["Mg", 0.5516, 0.6525, 0.537], ["O", 0.5217, 0.1552, 0.8819], ["Sc", 0.0752, 0.5149, 0.5403], ["O", 0.3017, 0.2531, 0.8027], ["Mg", 0.8137, 0.9772, 0.9521], ["Sc", 0.5186, 0.0078, 0.9983], ["O", 0.729, 0.0196, 0.3544], ["Mg", 0.9845, 0.2666, 0.3109], ["Sc", 0.8035, 0.5752, 0.7635], ["Mg", 0.5391, 0.5969, 0.9232], ["O", 0.3135, 0.6097, 0.1258], ["O", 0.9837, 0.8647, 0.3281], ["Mg", 0.6432, 0.661, 0.2622], ["O", 0.5623, 0.2031, 0.3612], ["Mg", 0.9445, 0.9031, 0.1478], ["O", 0.9453, 0.6475, 0.4695], ["Mg", 0.6049, 0.442, 0.6558], ["O", 0.7439, 0.2664, 0.0717], ["O", 0.1949, 0.5438, 0.3911], ["Mg", 0.6176, 0.0835, 0.7586], ["Sc", 0.4362, 0.1272, 0.4867], ["O", 0.1423, 0.4465, 0.9961], ["O", 0.7104, 0.4127, 0.7895], ["O", 0.7803, 0.7753, 0.2], ["O", 0.2297, 0.0156, 0.8736], ["O", 0.5308, 0.5719, 0.3765], ["Mg", 0.2642, 0.3717, 0.3945], ["O", 0.7047, 0.5876, 0.609], ["O", 0.4384, 0.4492, 0.9749], ["O", 0.0769, 0.0837, 0.6662], ["O", 0.7469, 0.9737, 0.7837], ["O", 0.9275, 0.1071, 0.8724], ["Mg", 0.1815, 0.9494, 0.6538], ["Sc", 0.7004, 0.1585, 0.2127], ["Sc", 0.2514, 0.7108, 0.4321], ["Sc", 0.4586, 0.4856, 0.153], ["Sc", 0.5292, 0.3896, 0.3853], ["O", 0.6738, 0.3756, 0.5089], ["O", 0.8392, 0.0523, 0.1233], ["O", 0.655, 0.8968, 0.0033], ["O", 0.3952, 0.6785, 0.8672], ["Sc", 0.7213, 0.2095, 0.4772], ["O", 0.7825, 0.5588, 0.3194], ["Sc", 0.4317, 0.8844, 0.6239], ["Mg", 0.8721, 0.3162, 0.7435], ["Sc", 0.1091, 0.1599, 0.8354], ["O", 0.9122, 0.3636, 0.9158], ["O", 0.3416, 0.0491, 0.623], ["O", 0.3765, 0.9052, 0.0506], ["O", 0.1753, 0.356, 0.5501], ["O", 0.4024, 0.3102, 0.5112], ["Sc", 0.2695, 0.5682, 0.9532], ["Mg", 0.4149, 0.2802, 0.9374], ["O", 0.2838, 0.8251, 0.7166], ["Sc", 0.005, 0.7995, 0.5396], ["O", 0.4934, 0.9511, 0.4652], ["Mg", 0.7599, 0.7232, 0.0276], ["O", 0.86, 0.194, 0.6076], ["O", 0.557, 0.6365, 0.0989], ["O", 0.9608, 0.6008, 0.8685], ["O", 0.3819, 0.3633, 0.2621], ["Sc", 0.3089, 0.8434, 0.8888], ["O", 0.0332, 0.1164, 0.3963], ["O", 0.6135, 0.1056, 0.5885], ["O", 0.2874, 0.8075, 0.2774], ["Mg", 0.7402, 0.3929, 0.9568], ["Mg", 0.8975, 0.0024, 0.3902], ["O", 0.9058, 0.8327, 0.9883], ["O", 0.2208, 0.5083, 0.7678], ["Mg", 0.2239, 0.0435, 0.0526], ["O", 0.0122, 0.857, 0.7161], ["O", 0.1484, 0.3214, 0.2733], ["O", 0.3907, 0.721, 0.5397], ["O", 0.052, 0.2963, 0.739], ["Sc", 0.9163, 0.2151, 0.0276], ["Mg", 0.369, 0.0911, 0.7892], ["Mg", 0.0689, 0.4858, 0.2811], ["Sc", 0.9055, 0.0113, 0.701], ["Mg", 0.1617, 0.7498, 0.1446], ["Mg", 0.4254, 0.1864, 0.2275], ["Mg", 0.4224, 0.9295, 0.3125], ["O", 0.9571, 0.3711, 0.1586], ["O", 0.6018, 0.8141, 0.6244], ["O", 0.6041, 0.3978, 0.2132], ["Sc", 0.1925, 0.3084, 0.1069], ["Mg", 0.6748, 0.9133, 0.1975], ["O", 0.6857, 0.676, 0.8642], ["O", 0.9242, 0.4784, 0.657], ["Sc", 0.4242, 0.754, 0.1445], ["O", 0.1538, 0.668, 0.5887], ["O", 0.1765, 0.7361, 0.9596], ["O", 0.972, 0.4074, 0.4247], ["Sc", 0.6692, 0.9423, 0.5143], ["O", 0.099, 0.1802, 0.0271], ["Mg", 0.6368, 0.834, 0.8035], ["Sc", 0.1516, 0.9766, 0.3309], ["O", 0.1227, 0.9383, 0.1518], ["O", 0.1639, 0.8801, 0.4866], ["Sc", 0.0426, 0.2272, 0.5668], ["Sc", 0.3122, 0.3711, 0.6692], ["O", 0.3358, 0.1934, 0.0728], ["O", 0.0282, 0.6278, 0.1811], ["Sc", 0.82, 0.5068, 0.4881], ["Sc", 0.7796, 0.4176, 0.2085], ["Sc", 0.9678, 0.5177, 0.0371], ["O", 0.8572, 0.9257, 0.544], ["O", 0.7877, 0.5317, 0.0582], ["O", 0.3242, 0.0757, 0.3327], ["O", 0.8064, 0.2571, 0.3207], ["O", 0.5524, 0.0624, 0.1654]]}, "structure_after_r2scan": {"lattice_angstrom": [[11.192, -0.097, 0.025], [-0.097, 11.134, 0.079], [0.025, 0.079, 11.213]], "sites_fractional": [["O", 0.4462, 0.5103, 0.6609], ["O", 0.5481, 0.8173, 0.2606], ["Sc", 0.311, 0.6461, 0.6915], ["O", 0.483, 0.9397, 0.8071], ["Mg", 0.9072, 0.6963, 0.2977], ["Mg", 0.0579, 0.4525, 0.8179], ["Mg", 0.0207, 0.7684, 0.8724], ["Mg", 0.5479, 0.6489, 0.5392], ["O", 0.5213, 0.1567, 0.8817], ["Sc", 0.0739, 0.5155, 0.5396], ["O", 0.3013, 0.253, 0.8027], ["Mg", 0.8135, 0.9737, 0.951], ["Sc", 0.5198, 0.0084, 0.9995], ["O", 0.7281, 0.0195, 0.3533], ["Mg", 0.9832, 0.2671, 0.3116], ["Sc", 0.8036, 0.5755, 0.7631], ["Mg", 0.5386, 0.5978, 0.9244], ["O", 0.3167, 0.611, 0.1259], ["O", 0.9845, 0.8638, 0.3313], ["Mg", 0.6465, 0.6622, 0.2641], ["O", 0.5629, 0.2032, 0.3624], ["Mg", 0.9442, 0.8975, 0.1468], ["O", 0.9456, 0.6469, 0.4698], ["Mg", 0.6051, 0.4408, 0.6581], ["O", 0.7439, 0.2641, 0.0742], ["O", 0.1929, 0.5476, 0.3894], ["Mg", 0.6165, 0.08, 0.7594], ["Sc", 0.4344, 0.1282, 0.486], ["O", 0.1413, 0.4478, 0.9962], ["O", 0.7099, 0.4116, 0.7916], ["O", 0.7858, 0.775, 0.199], ["O", 0.2294, 0.0149, 0.8736], ["O", 0.534, 0.5711, 0.3776], ["Mg", 0.2632, 0.3753, 0.394], ["O", 0.7051, 0.588, 0.6092], ["O", 0.4353, 0.4499, 0.9772], ["O", 0.077, 0.0841, 0.6663], ["O", 0.7457, 0.9711, 0.7841], ["O", 0.925, 0.1069, 0.872], ["Mg", 0.1804, 0.9495, 0.6531], ["Sc", 0.6952, 0.1594, 0.2172], ["Sc", 0.2513, 0.7148, 0.4315], ["Sc", 0.46, 0.486, 0.1537], ["Sc", 0.5303, 0.3894, 0.3869], ["O", 0.6733, 0.3738, 0.5122], ["O", 0.835, 0.0469, 0.1243], ["O", 0.6534, 0.8968, 0.0062], ["O", 0.3974, 0.6797, 0.8649], ["Sc", 0.7226, 0.2094, 0.48], ["O", 0.7838, 0.5568, 0.3198], ["Sc", 0.4299, 0.8849, 0.6216], ["Mg", 0.8721, 0.3144, 0.7447], ["Sc", 0.1079, 0.159, 0.8341], ["O", 0.9122, 0.3617, 0.9165], ["O", 0.3415, 0.0496, 0.6234], ["O", 0.3779, 0.9034, 0.0496], ["O", 0.1757, 0.3583, 0.5494], ["O", 0.403, 0.3109, 0.5126], ["Sc", 0.2716, 0.5688, 0.954], ["Mg", 0.4134, 0.2807, 0.9371], ["O", 0.2816, 0.8249, 0.7165], ["Sc", 0.0039, 0.801, 0.5368], ["O", 0.4917, 0.9528, 0.463], ["Mg", 0.7585, 0.7205, 0.0283], ["O", 0.86, 0.1935, 0.6084], ["O", 0.5609, 0.6376, 0.0997], ["O", 0.9611, 0.6001, 0.8668], ["O", 0.383, 0.3651, 0.2663], ["Sc", 0.311, 0.8437, 0.8876], ["O", 0.0329, 0.1169, 0.3969], ["O", 0.6137, 0.1019, 0.589], ["O", 0.2923, 0.811, 0.2767], ["Mg", 0.7419, 0.3914, 0.9583], ["Mg", 0.8971, 0.0014, 0.3875], ["O", 0.9065, 0.831, 0.986], ["O", 0.2223, 0.5068, 0.7694], ["Mg", 0.2222, 0.0439, 0.0504], ["O", 0.0108, 0.856, 0.7133], ["O", 0.148, 0.3235, 0.2725], ["O", 0.3895, 0.7214, 0.5389], ["O", 0.0521, 0.2967, 0.7385], ["Sc", 0.9143, 0.2115, 0.0271], ["Mg", 0.3685, 0.092, 0.7881], ["Mg", 0.0692, 0.4864, 0.2804], ["Sc", 0.904, 0.0089, 0.6996], ["Mg", 0.1666, 0.7503, 0.1433], ["Mg", 0.4223, 0.1912, 0.2275], ["Mg", 0.4321, 0.9398, 0.3045], ["O", 0.9569, 0.372, 0.1587], ["O", 0.5982, 0.8131, 0.6246], ["O", 0.6042, 0.3953, 0.2122], ["Sc", 0.1891, 0.3086, 0.1058], ["Mg", 0.6831, 0.914, 0.1943], ["O", 0.6865, 0.6753, 0.8639], ["O", 0.9217, 0.4777, 0.6568], ["Sc", 0.4286, 0.7556, 0.1484], ["O", 0.1538, 0.6677, 0.5878], ["O", 0.1777, 0.7346, 0.9588], ["O", 0.971, 0.405, 0.4266], ["Sc", 0.6666, 0.9408, 0.5119], ["O", 0.0968, 0.1797, 0.0255], ["Mg", 0.6335, 0.8313, 0.8013], ["Sc", 0.1537, 0.978, 0.3304], ["O", 0.1233, 0.937, 0.1524], ["O", 0.1654, 0.8818, 0.4856], ["Sc", 0.0417, 0.2281, 0.5658], ["Sc", 0.3112, 0.3724, 0.6688], ["O", 0.3327, 0.1961, 0.0741], ["O", 0.0292, 0.6293, 0.1799], ["Sc", 0.8192, 0.5056, 0.4904], ["Sc", 0.7803, 0.4175, 0.2086], ["Sc", 0.9691, 0.5201, 0.0366], ["O", 0.8554, 0.9263, 0.543], ["O", 0.7894, 0.5311, 0.0574], ["O", 0.3238, 0.0785, 0.3339], ["O", 0.8051, 0.2572, 0.3217], ["O", 0.5453, 0.0615, 0.1693]]}, "run_times": ["r²SCAN and HSE06 on the channel's crystal in our DFT code (8 atoms): 8 s on 16 vCPUs (Intel Xeon).", "melt, quench and vibrations of the glass with PET-MAD, 6 runs (117 atoms): 1,901 to 2,045 s each on 4 vCPUs (AMD EPYC).", "r²SCAN relaxation of the glass in our DFT code, 6 runs (117 atoms): 92 to 457 s each on 16 vCPUs (AMD EPYC, Intel Xeon).", "levels of the glass in our DFT code, once with HSE06 and twice with dielectric-dependent PBE0, 6 runs (117 atoms): 309 to 605 s each on 16 vCPUs (AMD EPYC, Intel Xeon).", "melt and quench of the insulator on the channel with PET-MAD, 10 runs (288 atoms): 1,220 to 2,086 s each on 16 vCPUs (AMD EPYC, Intel Xeon).", "r²SCAN relaxation of the stack in our DFT code, 10 runs (384 atoms): 201 to 552 s each on 16 vCPUs (Intel Xeon)."]}